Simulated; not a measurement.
{"formula": "MgCd3S4", "space_group": "P-43m", "property": "lattice thermal conductivity", "of": {"temperature_K": 600}, "method": {"name": "the phonons' Boltzmann equation with three-phonon, four-phonon and isotope scattering, and wave-like tunnelling between branches, on forces from r²SCAN+rVV10", "program": "The DFT code, phono3py 4.13 and FourPhonon 1.3, with our own scripts for the force constants", "known_error": "In our tests near 300 K, some in PBEsol, crystals that were too anharmonic for this method or had imaginary modes came out at 0.3 to 4 times the measured value."}, "notes": ["Mg and Cd are ordered here on sites with like surroundings, over which a real sample may mix them at random. The conductivity is the ordered model's. Scattering by disorder is left out, so the disordered alloy's may be several times lower, above all where it mixes unlike masses.", "Wavevectors q are in the reciprocal axes of the conventional cell.", "The remaining notes are on the crystal's structure and ground state.", "The gap in r²SCAN+rVV10 is typically 20 to 30% too narrow, by our tests."], "caution": "Some of these results are doubtful; see the notes after them.", "values": {"conductivity_W_per_m_K": null}, "structure": {"cell": {"a": 5.798}, "sites": [["Mg", "1a", 0, 0, 0], ["Cd", "3c", 0, 0.5, 0.5], ["S", "4e", 0.2435, 0.2435, 0.2435]], "relaxed_in": "r²SCAN+rVV10", "starting_structure": "a calculated one from the Alexandria database"}, "ground_state": {"method": "r²SCAN+rVV10", "program": "dft", "energy_above_hull_meV_per_atom": 17, "magnetic_order": "none"}, "notes_on_the_results": {"notes": ["The conductivity isn't settled, since in displacements as large as thermal motion's at 600 K the cubic forces are 31.5% of the harmonic ones, and we trust force constants of the lattice at rest only up to 30%. Its phonons' widths are on average 3.4% of their frequencies. The fitted force constants give no imaginary phonon.", "The solution itself came to 3.11 W/(m K), as a mean over directions. That and the figures below may be far off, and count as no values. In our tests, crystals that were too anharmonic mostly came out at 0.4 to 0.9 times their measured conductivities, but CuI at 4 times. The force constants were fitted to the forces in 78 randomly displaced supercells, with Born charges found by perturbation theory with r²SCAN.", "The heat capacity is 1.66 MJ/(m³ K). In displacements as large as classical thermal motion's, the cubic forces are 31% of the harmonic ones. The strongest bonds set that figure, which says little of a loosely held atom. Over all the modes, most of which carry little heat, the phonons' widths are on average 3.4% of their frequencies, and would be 1.9% without four-phonon scattering. Four-phonon collisions make 40% of the scattering of those that carry the heat.", "Half of the heat is carried by phonons below 33 cm⁻¹, and nine tenths below 68, in a spectrum that reaches 371 and whose widest gap runs from 193 to 250. Half is carried by free paths of over 50 nm, in modes that hold 0.79% of the heat capacity. Half is carried by phonons that are faster than 2.1 km/s, and half by those that live longer than 25 ps. These medians follow whichever modes still carry the heat, so more scattering can raise them.", "By frequency, 17% of the heat is carried below 20 cm⁻¹, and from there, in steps of 10 cm⁻¹, the shares are 23, 24, 15, 6, 4, 3 and 2%, with 5% above 90. By branch, counted from the lowest at each wavevector, the first 6 carry 29, 32, 20, 3, 2 and 4%, and the other 18 together 10%.", "These are the 8 modes with the largest shares of the heat on this mesh of 1,331 wavevectors, each with its number of equivalent wavevectors, its frequency, speed and lifetime, and their joint share: branch 3 at q = (1/11, 1/11, 0), ×12, 33 cm⁻¹, 4.3 km/s, 37 ps, 7.1%; branch 1 at q = (1/11, 0, 0), ×6, 12 cm⁻¹, 2.3 km/s, 210 ps, 6.8%; branch 2 at q = (1/11, 0, 0), ×6, 12 cm⁻¹, 2.3 km/s, 210 ps, 6.8%; branch 3 at q = (1/11, 0, 0), ×6, 22 cm⁻¹, 4.1 km/s, 57 ps, 5.8%; branch 2 at q = (1/11, 1/11, 0), ×12, 21 cm⁻¹, 2.6 km/s, 53 ps, 3.6%; branch 1 at q = (2/11, 1/11, 0), ×24, 20 cm⁻¹, 2.3 km/s, 35 ps, 3.0%; branch 2 at q = (2/11, 1/11, 0), ×24, 29 cm⁻¹, 2.2 km/s, 34 ps, 2.8%; branch 3 at q = (2/11, 1/11, 0), ×24, 50 cm⁻¹, 3.6 km/s, 11 ps, 2.3%. The modes nearest Γ also stand for the longer waves that the mesh misses, so their shares, and those of the lowest frequencies, depend on the mesh. The four-phonon rates are sampled at random, so the lifetime and share of a mode that is scattered mostly that way can be far off.", "It would be 83% higher without four-phonon scattering, 1% higher with one isotope of each element, and 1% lower by relaxation times, which treat every collision as resisting the flow. The rise without four-phonon scattering is more than those collisions' share suggests, partly since it rests on modes with little other scattering, which are sampled coarsely. Tunnelling between modes gives 5% of it, or 0.17 W/(m K), which is left out of the shares of the heat above. Our own correction for the longest sound waves, which phono3py's mesh samples poorly, gives 13% of the conductivity. In grains of 100 nm, whose walls scatter every phonon, it is 1.93 W/(m K), or 62% as much. Of the heat in those grains, tunnelling aside, half is carried below 43 cm⁻¹ and nine tenths below 83, and the lowest three branches carry 71%. Tunnelling isn't calculated again for the mean values without four-phonon scattering, with one isotope of each element and in grains, but is held at 0.17 W/(m K).", "By the fitted force constants, the lowest optical mode at Γ is 52 cm⁻¹, with 87% of its kinetic energy on Cd and 13% on S; and the lowest mode of the waves that double the cell, at R, is 39 cm⁻¹, with 82% of its kinetic energy on Cd and 18% on S. Under 40 cm⁻¹ the fit can be off by tens of cm⁻¹, and can hide a weak instability.", "A separate calculation of its harmonic spectrum, by frozen waves, found no imaginary mode at its own wavevectors."]}, "run_times": {"this_property": ["Drawing of randomly displaced supercells: 1 s on 4 vCPUs (AMD EPYC).", "r²SCAN+rVV10 single point, 58 runs: from 6 s (32 atoms, 2×2×2 k-mesh) to 18 s (40 atoms, 16 k-points) on 16 vCPUs (AMD EPYC), summing to 10 min.", "r²SCAN+rVV10 single point, 24 runs: from 15 s (24 atoms, 2×2×2 k-mesh) to 23 s (32 atoms, 6 k-points) on 4 vCPUs (AMD EPYC), summing to 7.6 min.", "r²SCAN DFPT permittivity and Born charges with their ground state (8 atoms, 5×5×5 k-mesh, further k-points of its own for the field's response): 27 s on 4 vCPUs (AMD EPYC).", "phono3py and FourPhonon, phonon Boltzmann transport with three-phonon scattering and randomly sampled four-phonon processes, after a fit of force constants to given forces (8 atoms, 1,331 three-phonon q-points): 60 s on 16 vCPUs (AMD EPYC).", "Together these used 3.5 vCPU-hours."]}}